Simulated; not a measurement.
{"formula": "BiWSbO6", "space_group": "C2", "property": "band gap under pressure", "method": {"name": "r²SCAN, from cells of slightly less and more volume with the shape and atoms relaxed, at 0 K", "program": "dft", "known_error": "In our tests of r²SCAN on nine mostly stiff crystals without moments, the gap's dE/d ln V was on average 1.0 eV from the measured one and its dE/dP 7 meV per GPa, though a soft crystal's error per GPa can be many times that."}, "notes": ["The slopes leave out spin–orbit coupling, which can change them.", "The remaining notes are on the crystal's structure and ground state.", "With spin–orbit coupling a gap in r²SCAN is usually too narrow, so it needn't be nearer the real one than the gap without."], "caution": "Some of these results are doubtful; see the notes after them.", "structure": {"cell": {"a": 16.363, "b": 5.648, "c": 5.505, "beta": 90.09}, "sites": [["Bi", "4c", 0.1756, 0, 0.0138], ["W", "2a", 0, 0.5661, 0], ["W", "2b", 0, 0.07, 0.5], ["Sb", "4c", 0.1727, 0.4658, 0.4877], ["O", "4c", 0.0089, 0.3619, 0.7523], ["O", "4c", 0.0082, 0.8689, 0.7466], ["O", "4c", 0.1128, 0.1397, 0.4663], ["O", "4c", 0.1099, 0.6403, 0.0331], ["O", "4c", 0.2447, 0.3163, 0.239], ["O", "4c", 0.2563, 0.8139, 0.2592]], "relaxed_in": "r²SCAN", "starting_structure": "a calculated one from the Materials Project"}, "values": {"gap_slope_with_pressure_meV_per_GPa": -170, "gap_slope_with_log_volume_eV": 8.88, "least_direct_gap_slope_with_log_volume_eV": 8.34, "hydrostatic_bulk_modulus_GPa": 52.1}, "ground_state": {"method": "r²SCAN", "program": "dft", "energy_above_hull_meV_per_atom": 13, "band_gap_eV": 2.36, "band_gap_with_spin_orbit_eV": 2.23, "magnetic_order": "none"}, "notes_on_the_results": {"notes": ["With 2% less and more volume (steps of 0.02 in ln V), and the shape and atoms relaxed, the pressure changes by +1.10 and −0.98 GPa, which is a bulk modulus of 52.1 GPa. Each 1% of volume changes a by 0.30%, b by 0.51% and c by 0.19%, and the angles too.", "The r²SCAN gap changes by −182 meV when squeezed and by +173 meV when stretched, so dE/d ln V is 8.88 eV and dE/dP is −170.4 meV per GPa.", "The least direct gap changes by −174 meV when squeezed and by +160 meV when stretched, so its dE/d ln V is 8.34 eV and its dE/dP is −160.0 meV per GPa.", "Its elastic constants didn't settle whether the structure is mechanically stable, and these results are for it with its symmetry kept.", "The remaining notes are on the crystal's structure and ground state.", "Without spin–orbit coupling, a wide gap in r²SCAN of an oxide of Bi is typically within about 10% of the measured edge of absorption."]}, "run_times": {"this_property": ["r²SCAN relaxation in a fixed cell, 7 runs (18 atoms, 192 k-points): from 37 s (4 steps) to 73 s (8 steps) on 16 vCPUs (AMD EPYC), summing to 6.3 min.", "r²SCAN single point with band energies, 3 runs (18 atoms, 36 k-points): from 12 s (bands at 43 k-points) to 17 s (bands at 63 k-points) on 16 vCPUs (AMD EPYC), summing to 44 s.", "Together these used 1.9 vCPU-hours."]}}